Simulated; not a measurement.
{"step": "Al(N(CH3)2)* + H* → Al* + HN(CH3)2*", "face": "D0₂₃-ZrAl₃(110)", "about": "Part of a network of reactions for the thermal atomic layer deposition of ZrAl3 on itself. The slab was cut from the crystal at rev-vdW-DF2's lattice (a = 4.007, c = 17.296 Å), and is 8.6 Å thick, with its lowest 57% of atoms held and Al outermost. In rev-vdW-DF2 it had the lowest surface energy of 26 endings of 5 low-index faces that aren't polar, each in its smallest cell, at chemical potentials midway between those of the film's equilibria with its two neighbouring solids. In rev-vdW-DF2's tests of this slab with Cl, CO and an adatom, a finer k-mesh than the energies' moved an energy of adsorption by up to 0.03 eV (1.9%), a wider cell (where the site was the same) by 0.01 eV (0.7%), and more held layers by 0.05 eV (3.6%), where the percentages are of those energies' mean size. The film is taken to be this form of the crystal, though it may grow in another, or be amorphous.", "method": "Plane-wave PAW DFT in our DFT code. rev-vdW-DF2 made the structures and vibrations, from starts that learned potentials proposed, and r²SCAN+rVV10, optB88-vdW and RPBE are single points on those structures. optB88-vdW is close kin to rev-vdW-DF2, so their agreement shows little, and RPBE has no dispersion, so it binds large fragments too weakly. A star marks what is adsorbed. Each fragment is alone in its cell on a clean face, where a film that grows is crowded and rough. Energies are electronic, with no zero-point energy unless they say so. The slab is Al66Zr18, with its lowest 48 atoms held, in a cell of 1.47 nm² by 27.5 Å, with a dipole correction. Its k-mesh is 2×2 shifted for structures and 3×3 shifted for energies, which are extrapolated from a Gaussian smearing of 0.2 eV. Each energy had a search for lower electronic states. rev-vdW-DF2's also tested for a magnet, and the other methods have spin only where it found one. Wavenumbers are with the slab held still, so by the reduced mass the stretch of a bond to one of its atoms is too low, by up to about half where that atom is much the lighter. Reactants and products are each at their lowest found, and apart, from runs that aren't among those timed here. Atoms count as bonded within 1.22 times the sum of their covalent radii plus 0.1 Å, and hollows of different stacking aren't told apart.", "search": "The learned potential PET-MAD began 36 scans and 80 guesses with the bonds half made, and refined the lowest. Another learned potential climbed from 32 copies of the lowest tops. DFT tried 2 of the lowest paths, and a lower one may exist. Moves between sites and conformers are taken to be faster than the step. One calculator jumped between all these structures, which is the likely cause of any warning on its trajectory's energy.", "known_errors": ["Against 15 barriers of small molecules on Ru, Rh, Ir and NiAl, derived from measurements (three are those of functionals that match molecular beams, one of them RPBE), the mean absolute error was 0.41 eV (46% of the mean size) in rev-vdW-DF2, 0.50 (55%) in r²SCAN+rVV10, 0.35 (39%) in optB88-vdW and 0.16 (18%) in RPBE. On average rev-vdW-DF2 put the 7 from the gas 0.56 eV (77%) too low, the 5 splittings on the surface 0.29 eV (31%) too low and the 3 recombinations 0.28 eV (22%) too high. In rev-vdW-DF2, 29 differences between them of over 0.2 eV (0.87 on average) were 58% off, and 86% had the right sign. So rev-vdW-DF2 missed our pass mark (0.2 eV and 25%, with differences under 50% off and 85% right in sign). RPBE met it. Trends between faces are barely tested. No measured case had a halogen, a precursor or a large ligand, or was on Mo or a silicide.", "In all 26 whole reactions that were checked against tabulated enthalpies (of metal halides, carbonyls and RuO₄), all four methods put the way from the gaseous precursor to the film too far uphill, by a mean 1.6 to 1.9 eV a molecule (47% to 57% of the mean size). Their spread doesn't show this error, and how it's shared among the steps is unknown.", "A random 162 steps were searched again on PET-MAD alone, about three times as hard and from another seed. In rev-vdW-DF2 its top was over 0.1 eV lower (about 14% of a typical barrier) in 24, and that much higher in 11. Only 10 of the lower ones were converged saddles that lead to the products, and those were at most 0.5 eV lower.", "As a test of the program alone, VASP made r²SCAN+rVV10 single points on the same structures for 1099 steps of smaller fragments without spin. Its barriers differed from our DFT code's by a mean 0.004 eV (0.6% of their mean size), and by at most 0.03."], "outcome": "The top is a saddle that was converged on DFT's forces, with a negative curvature along its mode. DFT relaxations from its two sides gave the structures before and after it. Those could stop at 0.05 eV/Å, so either may be a shelf and no true minimum. It's the highest point of a path of several stages, not all of which DFT followed.", "top_above_the_reactants_eV": {"r²SCAN+rVV10": 1.78, "optB88-vdW": 1.71, "RPBE": 1.44}, "reaction_energy_eV": {"rev-vdW-DF2": 0.08, "r²SCAN+rVV10": 0.07, "optB88-vdW": 0.13, "RPBE": -0.11, "range": "0.24 eV, of values near zero (0.06 eV without RPBE)", "signs": "differ, but only by RPBE's"}, "rates": {"about": "By transition-state theory, at kT/h over the highest in free energy of the top and the two sides, with no tunnelling, diffusion or count of equivalent paths. Where two fragments meet, a constant is per site, and is to be multiplied by both coverages. The adsorbate's atoms vibrate harmonically on a rigid slab, with imaginary modes and those under 50 cm⁻¹ raised to that, which understates the entropy of what is loosely bound.", "°C": [200, 300, 400], "forward": {"rev-vdW-DF2_zero_point_change_to_the_top_eV": -0.06, "rev-vdW-DF2_prefactor_over_the_top_at_300_°C_per_s": "2.0e+14", "log10_rate_constant_per_s": {"rev-vdW-DF2": [-2.7, 0.3, 2.5], "r²SCAN+rVV10": [-4.1, -0.8, 1.5], "optB88-vdW": [-3.4, -0.2, 2.0], "RPBE": [-0.4, 2.2, 4.1], "range": [3.7, 3.0, 2.6], "range_without_RPBE": [1.4, 1.1, 1.0]}}, "backward": {"rev-vdW-DF2_zero_point_change_to_the_top_eV": -0.23, "rev-vdW-DF2_prefactor_over_the_top_at_300_°C_per_s": "1.6e+13", "log10_rate_constant_per_s": {"rev-vdW-DF2": [-1.1, 1.5, 3.3], "r²SCAN+rVV10": [-2.7, 0.2, 2.2], "optB88-vdW": [-1.3, 1.3, 3.2], "RPBE": [-0.9, 1.6, 3.4], "range": [1.8, 1.4, 1.2], "range_without_RPBE": [1.6, 1.3, 1.1]}}}, "in_rev-vdW-DF2": {"apart": {"Al(N(CH3)2)*": "Al to 5 Al; N to 1 Al", "H*": "H to 2 Al", "Al*": "Al to 5 Al", "HN(CH3)2*": "N to 1 Al"}, "along_the_path": {"before": {"eV_against_the_top_on_the_structures_mesh": -1.43, "parting_Al1–N6_Å": 1.8, "forming_N6–H11_Å": 2.7, "bonded": "Al to 3 Al and 1 Zr; H to 1 Al"}, "top": {"eV_against_the_top_on_the_structures_mesh": 0.0, "parting_Al1–N6_Å": 1.9, "forming_N6–H11_Å": 1.47, "bonded": "Al to 3 Al and 1 Zr; H to 1 Al"}, "after": {"eV_against_the_top_on_the_structures_mesh": -1.18, "parting_Al1–N6_Å": 2.06, "forming_N6–H11_Å": 1.03, "bonded": "Al to 5 Al"}}, "at_the_top": {"bonds_to_the_slab_Å": {"Al1–Al(s)": [2.61, 2.7, 3.08], "Al1–Zr(s)": [2.71], "H11–Al(s)": [1.95]}, "own_bonds_Å": {"Al1–N6": 1.9, "C2–N6": 1.46, "N6–C7": 1.46, "Al1–H11": 2.0}, "bader_charge_e": -0.37, "bader_charges_e": {"Al1": 0.48, "C2": 0.33, "N6": -1.25, "C7": 0.33}, "work_function_eV": {"clean": 4.21, "with_it": 3.62}, "d_band_centre_of_the_bonded_atoms_when_clean_eV": 1.24, "largest_move_of_a_slab_atom_Å": 0.25, "wavenumbers_cm-1": "1257i 35 57 73 83 146 162 190 196 219 306 365 579 838 906 1023 1040 1074 1142 1155 1227 1388 1412 1418 1431 1439 1457 2901 2904 2955 2961 2974 2984", "structure_Å": "Al1 0.00 0.00 1.06; C2 1.44 0.82 3.49; H3 0.73 1.30 4.19; H4 2.30 0.44 4.06; H5 1.79 1.58 2.78; N6 0.80 -0.28 2.77; C7 0.45 -1.43 3.59; H8 0.15 -2.27 2.94; H9 -0.38 -1.20 4.27; H10 1.32 -1.76 4.19; H11 1.73 -0.74 1.74; Zr(s) -0.63 -0.54 -1.52; Al(s) 1.40 1.47 -1.25; Al(s) -1.21 2.12 0.13; Al(s) 2.14 -1.14 -0.13"}}, "run_times": ["a search for a fragment's poses with the learned potential PET-MAD (94 atoms): 594 s on 16 vCPUs (AMD EPYC).", "a search for a step's saddles with the learned potential PET-MAD (95 atoms): 4,565 s on 16 vCPUs (Intel Xeon).", "rev-vdW-DF2 search for a saddle and its ends in our DFT code, with the learned potential PET-MAD choosing the steps (95 atoms): 2,243 s on 16 vCPUs (Intel Xeon).", "rev-vdW-DF2 relaxation of a slab in our DFT code (84 atoms): 34 s on 16 vCPUs (Intel Xeon).", "rev-vdW-DF2 single point on a slab in our DFT code, with a search for lower electronic states, 3 runs (84 to 95 atoms): 20 to 343 s each on 16 vCPUs (AMD EPYC).", "r²SCAN+rVV10 single point on a slab in our DFT code, with a search for lower electronic states, 2 runs (84 to 95 atoms): 112 to 113 s each on 16 vCPUs (AMD EPYC).", "optB88-vdW single point on a slab in our DFT code, with a search for lower electronic states, 2 runs (84 to 95 atoms): 67 to 71 s each on 16 vCPUs (AMD EPYC).", "RPBE single point on a slab in our DFT code, with a search for lower electronic states, 2 runs (84 to 95 atoms): 30 to 86 s each on 16 vCPUs (AMD EPYC, Intel Xeon).", "searches for saddles and their ends with a learned potential, and not DFT (95 atoms): 29 s on one shared H100.", "rev-vdW-DF2 force constants of an adsorbate by finite differences in our DFT code, 2 runs (95 atoms): 349 to 763 s each on 16 vCPUs (AMD EPYC, Intel Xeon)."]}